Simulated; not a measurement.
{"formula": "Tl4FeCl6", "space_group": "Cc", "property": "altermagnetism and spin splitting", "method": {"name": "r²SCAN+U+rVV10 (U = 2.5 eV on Fe)", "program": "dft", "known_error": "Its classing of a given order agreed with a second analysis for all 137 antiferromagnets in our tests, and r²SCAN overstated the largest splitting by 40% in the one metal that we set against photoemission (Yang et al., arXiv:2405.12575)."}, "notes": ["These values belong to the calculated collinear order, which may well not be the real one, and another order would have others.", "The remaining notes are on the crystal's structure and ground state.", "In our tests on five chlorides and bromides, the gap in r²SCAN with a U was up to 1.5 eV too narrow.", "r²SCAN+U+rVV10 can choose the wrong magnetic order, or give one to a crystal that really has none."], "caution": "Some of these results are doubtful; see the notes after them.", "structure": {"cell": {"a": 17.246, "b": 6.196, "c": 12.685, "beta": 113.19}, "sites": [["Tl", "4a", 0, -0.1117, 0], ["Tl", "4a", 0.0837, 0.4288, 0.3247], ["Tl", "4a", 0.209, 0.0925, 0.7623], ["Tl", "4a", 0.335, 0.3191, 0.2181], ["Fe", "4a", 0.3259, 0.2014, 0.5386], ["Cl", "4a", 0.024, 0.1163, 0.7454], ["Cl", "4a", 0.2022, 0.02, 0.5069], ["Cl", "4a", 0.153, 0.4981, 0.1432], ["Cl", "4a", 0.3008, 0.5448, 0.4552], ["Cl", "4a", 0.4353, 0.0992, 0.4905], ["Cl", "4a", 0.3836, 0.1966, 0.739]], "relaxed_in": "r²SCAN+U+rVV10 (U = 2.5 eV on Fe)", "starting_structure": "a calculated one from the Alexandria database"}, "values": {"is_altermagnet": true, "largest_spin_moment_within_a_sphere_μB": 3.47, "wave_type": "d", "mean_splitting_in_the_top_1_eV_of_filled_states_eV": 0.017, "mean_splitting_in_the_bottom_1_eV_of_empty_states_eV": 0.022, "largest_splitting_in_those_filled_states_eV": 0.111, "is_clearly_below_other_sorts_of_order": false, "best_other_order_less_best_altermagnet_meV_per_magnetic_atom": -0.2}, "ground_state": {"method": "r²SCAN+U+rVV10", "program": "dft", "energy_above_hull_meV_per_atom": 61, "magnetic_order": "antiferromagnetic", "kind_of_order_is_decided_in_this_method": false}, "notes_on_the_results": {"notes": ["In the calculated order, spins are parallel out to 6.20 Å, and opposed in all of the Fe–Fe pairs at 6.82 Å and in all at 7.34 Å. The real crystal's pattern can be another.", "It is an altermagnet, of d-wave type. No translation or inversion takes one spin's atoms to the other's, but a glide reflection does. So the two spins' bands are split, with a sign that changes across two surfaces through Γ. Of the orders that were searched, the best that isn't an altermagnet lies within 0.5 meV per Fe of it, which is too close to rank. That compares the best order of each sort on the structure and k-points of the search's rougher runs, and so leaves out what each gains by relaxing. An order that alternates from cell to cell is no altermagnet. For each of the 5 distinct ways to double the cell, the one that is most like this order was also run, with no atom moved from this order's own relaxed structure. The lowest of those, which alternates across the (110) planes, lies within 0.5 meV per Fe of it, which is too close to rank. The energy that is given for the best other order counts the lowest of the doubled cells too.", "The splittings leave out spin–orbit coupling, and are between each band and the same band of the other spin at its k-point. A mean splitting is over a mesh of 251 k-points that is skewed to keep off the planes where symmetry allows no splitting. The largest splitting found in the top 1 eV of the filled states is 0.11 eV, between −0.70 and −0.58 eV from the valence top, at the zone-boundary point k = (0.5, 0.5, −0.5). Bands are paired in order of energy, which understates a splitting where they cross. Here k is in the reciprocal axes of the conventional cell.", "The remaining notes are on the crystal's structure and ground state.", "The crystal's relaxation moved far from the starting structure.", "The magnetic order is undecided, since the lowest states are too close to rank with confidence.", "The gap depends on the order: in r²SCAN+U+rVV10 and on the same k-points, another state, with a net moment of 4.0 μB per formula unit, has a gap that is 0.08 eV narrower."]}, "run_times": {"this_property": ["r²SCAN+U+rVV10 single point with band energies (22 atoms, 72 k-points, bands at 125 k-points, spin-polarised): 4.0 min on 16 vCPUs (Intel Xeon).", "r²SCAN+U+rVV10 single point, 6 runs (spin-polarised): from 59 s (22 atoms, 48 k-points) to 2.3 min (44 atoms, 24 k-points) on 16 vCPUs (Intel Xeon), summing to 10 min.", "Together these used 3.9 vCPU-hours."]}}